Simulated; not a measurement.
{"formula": "Sr2CaP2", "space_group": "Ibam", "property": "point defect", "of": {"defect": "Ca vacancy"}, "method": {"name": "HSE06 supercell at one k-point, with the atoms held where r²SCAN+rVV10 left them after a search in PBEsol, and corrected for its size", "program": "VASP 6.6.1, with our DFT code for the band gap and the permittivities, and pydefect 0.10.1 for the correction"}, "notes": ["Charges from +4 to −2 were calculated, in a supercell of 50 atoms whose images lie 11.9 Å apart. There, at one mean-value k-point, away from Γ, VASP relaxed 27 defect structures with PBEsol, and then, with r²SCAN+rVV10, the best at each charge that the defect held. A relaxation stops, often at its first step in the second functional, once it is predicted to gain under 4 meV more in the first or 8 meV in the second, and that gain is counted. One that runs out of steps may have up to 50 meV left. The size correction (after Kumagai and Oba) uses a static permittivity of 11 to 43 by axis.", "The remaining notes are on the crystal's structure and ground state.", "The gap in r²SCAN+rVV10 is typically 20 to 30% too narrow, by our tests."], "caution": "Some of these results are doubtful; see the notes after them.", "values": {"host_band_gap_eV": 1.96, "stable_charges": [4, 2, 0, -2], "further_charges_may_be_stable": true, "transition_levels": [{"charges": "+4/+2", "above_valence_band_eV": 0.11, "below_conduction_band_eV": 1.85}, {"charges": "+2/0", "above_valence_band_eV": 0.44, "below_conduction_band_eV": 1.53}, {"charges": "0/-2", "above_valence_band_eV": 0.65, "below_conduction_band_eV": 1.31}]}, "structure": {"cell": {"a": 7.665, "b": 11.888, "c": 6.544}, "sites": [["Sr", "8j", 0.1401, 0.3535, 0], ["Ca", "4a", 0, 0, 0.25], ["P", "8j", 0.2471, 0.1105, 0]], "relaxed_in": "r²SCAN+rVV10", "starting_structure": "a calculated one from the Alexandria database"}, "ground_state": {"method": "r²SCAN+rVV10", "program": "our DFT code", "energy_above_hull_meV_per_atom": 49, "magnetic_order": "none"}, "notes_on_the_results": {"notes": ["VASP then ran HSE06 on eight of the defect's structures and on the perfect cell, with the atoms held. Those are the states that were stable in r²SCAN or might become so, and the hybrid hasn't tested any other charge. The valence-band top is the perfect cell's highest level, moved by r²SCAN's step from its k-point to the true top, and the gap of 2.0 eV is HSE06's by our DFT code.", "As the Fermi level rises through the gap, the defect's charge goes from +4 to +2, then 0, then −2. (+4/+2) lies 0.11 eV above the valence-band top and 1.85 eV below the conduction-band bottom. It takes more than one electron at once, but there the charge +3 lies 0.05 eV higher, so near that a negative U isn't shown. (+2/0) lies 0.44 eV above the valence-band top and 1.53 eV below the conduction-band bottom. It takes more than one electron at once (negative U), and there the charge +1 lies 0.32 eV higher. (0/−2) lies 0.65 eV above the valence-band top and 1.31 eV below the conduction-band bottom. It takes more than one electron at once (negative U), and there the charge −1 lies 0.29 eV higher.", "Counting from the valence-band top, the study from r²SCAN+rVV10's energies, in the same gap, has (+4/+3) at 0.01 eV; (+3/+2) at 0.12 eV; (+2/0) at 0.37 eV; (0/−2) at 0.57 eV.", "At a charge of −2, its 4 nearest P (at first 2.83 Å away) move about 0.2 Å outwards, and its 2 nearest Ca (at first 3.27 Å away) move about 0.3 Å inwards. At a charge of 0, one P atom nearby moves 1.0 Å towards the site, and then has 1 P at 2.33 Å, while one other P atom moves 0.9 Å towards the site. At a charge of +2, one P atom nearby moves 3.4 Å, into the empty site, and then has 2 P at 2.25 to 2.28 Å. At a charge of +4, one P atom nearby moves 3.0 Å, into the empty site, and then has 3 P at 2.24 to 2.28 Å.", "At a charge of 0 or above, the vacancy's holes can bond the anions around it in many ways. So further starting structures brought those anions together, or moved one towards the empty site. The most promising new structures, if any, were also relaxed in r²SCAN+rVV10, and count where it finds them clearly lower. A still lower one isn't ruled out. That near the valence-band top, and at so high a charge, (+4/+2) may not lie in the gap at all, given the error of the correction for the cell's size.", "At a charge of +4 it has in effect become P on Ca's site beside a vacancy of P. No barrier to that change was calculated, so a plain vacancy may persist, with other levels. Only the nearest neighbours are listed, so longer bonds may be left out."], "on_the_method": {"known_error": "This sort of defect wasn't checked systematically, but donors' levels deeper than 0.1 eV were 0.3 eV from measured ones on average, and anion vacancies' 0.5 eV."}}, "run_times": {"this_property": ["Our DFT code, r²SCAN single point, 2 runs (10 atoms): 6 s (32 k-points) and 10 s (144 k-points) on 4 vCPUs (AMD EPYC).", "Our DFT code, r²SCAN single point with band energies, 3 runs (10 atoms): from 7 s (32 k-points, bands at 4 k-points) to 14 s (32 k-points, bands at 63 k-points) on 4 vCPUs, summing to 33 s.", "Our DFT code, HSE06 single point with band energies (10 atoms, 32 k-points, bands at 1 k-point): 48 s on 16 vCPUs (Intel Xeon).", "Our DFT code, r²SCAN DFPT Γ-point phonons, permittivity and Born charges with their ground state (10 atoms, 48 k-points, further k-points of its own for the field's response): 56 s on 16 vCPUs (AMD EPYC).", "Our DFT code, r²SCAN DFPT Γ-point phonons with their ground state (10 atoms, 240 k-points): 97 s on 16 vCPUs (Intel Xeon).", "pydefect, finite-size charge corrections, 45 runs: 2 to 6 s each on 4 vCPUs, summing to 2.1 min.", "Its runs, timed or not, include those on the perfect crystal, and the semilocal search for the defect's structures."]}}